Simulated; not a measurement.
{"material": "amorphous SiO₂/largely crystalline HfO₂ with an oxide layer of 75% Ho and 25% Ge", "family": "dipole layers between amorphous silica and largely crystalline hafnia", "design": {"dopant": "Ho", "codopant": "Ge", "share": 25}, "added_cations_1e14_per_cm2": {"Ge": 1.81, "Ho": 5.44}, "method": "Learned potentials made this structure. NEP89 quenched the two films, and PET-MAD relaxed them, and then, with every mass set to 25 u, melted the middle of the stack at 5000 K, held it at 3200 K for 4.5 ps, cooled it to 1400 K in 9 ps and then to 100 K, and relaxed it. r²SCAN in our DFT code at 500 eV (PAW, Γ point, dipole correction) then relaxed it for up to 12 steps, towards 0.12 eV/Å. Atoms tagged 0 stayed where the potentials put them, and those tagged 2 moved as one body. The undoped stacks' and crystalline oxides' values were calculated beforehand in our DFT code, with the same PAW files. A threshold shift is the vacuum step of a blank, which is the same stack with a layer of HfO₂, less this stack's. The learned potential is poor for open 4f shells, so it melted Y in place of Ho, and only the DFT relaxation tells the two apart. There Ho is trivalent, with its 4f electrons held in the core, so their levels are left out of the gap.", "check_against_measurements": "This method missed its check: for six elements, differences between mean shifts were 0.32 V off, where 0.25 was allowed and predicting no change gives 0.44. That supports a large change's direction, and not its size. The other quantities are unchecked. No measured shift was compared for Ge. No measured shift was compared for Ho.", "limits": "There is no silicon channel, gate metal or fixed charge, and the layer was put at the interface by hand. The potentials have no explicit long-range electrostatics. PET-MAD's energies favour large dipoles more than r²SCAN's do, so it probably exaggerates differences between layers. The slab's free faces can set its gap. The melt's height is fixed by an assumed volume for each oxide, which the added thickness mostly repeats.", "note": "This is one small glass. Its step scatters from glass to glass by 0.6 to 1.2 V, depending on the layer, so only the mean of many is a prediction. A state's shares are as our DFT code divides it among the atoms, and another division would give other shares.", "caution": "Some of these results are doubtful; see the notes after them.", "zero_of_the_shifts": "The blank only adds HfO₂ to HfO₂, which should shift nothing, yet its vacuum step lies 0.26 ± 0.05 V from that of the stack with no layer, for an unknown cause. So the zero of these shifts is unsure by about that much, and those from the blank were mostly more negative than the measured ones.", "threshold_shift_of_all_cells_V": {"mean": -0.332, "standard_error": 0.077, "cells": 127, "mean_from_the_stack_with_no_layer": -0.067}, "r2SCAN": {"vacuum_step_hafnia_less_silica_eV": -2.21, "slab_gap_eV": 3.913, "highest_filled_state_shares": {"Si": 0.03, "O": 0.95, "Hf": 0.0, "Ho": 0.02, "Ge": 0.0}, "lowest_empty_state_shares": {"Si": 0.0, "O": 0.42, "Hf": 0.51, "Ho": 0.02, "Ge": 0.05}, "threshold_shift_V": -0.192, "largest_force_left_eV_per_angstrom": 0.086, "dopants": {"Ge": {"effective_coordination_number": 4.25, "oxygen_bond_angstrom": 1.791, "share_of_its_oxygens_on_Si": 0.12, "share_of_its_oxygens_on_Hf": 0.5}, "Ho": {"effective_coordination_number": 4.87, "oxygen_bond_angstrom": 2.228, "share_of_its_oxygens_on_Si": 0.37, "share_of_its_oxygens_on_Hf": 0.59}}, "Si_O_Si_bridges": 41, "oxygens_on_one_Si": 14, "O_O_bonds": 0}, "structure_from_the_learned_potentials": {"cell_angstrom": [10.5, 10.5, 29.0], "elements": "Si O O O O O Si Si Si O O Si O O O O Si O Si O O Si Si O O O Si O O Si O O Si Si O Si O Si O O Si Si Si O O O O O Si O O O O O O O O O Si O O O Si O Si O Si O O O Si O Hf Hf Hf O O O O O O O O O O O O Hf Hf Hf O O Hf Hf Hf O Hf Hf O Hf Hf O O O O O Hf O O O Hf Hf O Hf O O O Hf O Hf O O O O O O O O Hf O O O O O O Hf Hf Hf O Hf O O O O Ho O Ge O O Ho O Ge O O O O O Ho O O Ho Ho Ho O O", "tags": "111000101110100101011000000101000111100011001001010100101011011010010101222211222112211111121122212121211122111121112212211112222212212122211122111111111111111111111", "positions_angstrom": [[9.578, 6.298, 10.908], [9.091, 5.303, 9.705], [3.585, 8.076, 9.683], [1.648, 9.165, 5.501], [3.771, 7.743, 5.123], [7.476, 1.032, 5.764], [5.841, 2.875, 12.54], [8.667, 5.42, 8.177], [7.154, 5.686, 12.83], [1.958, 10.076, 13.62], [5.105, 2.658, 11.113], [5.131, 8.196, 5.91], [2.792, 7.543, 13.123], [7.151, 5.95, 8.057], [3.136, 3.356, 7.066], [9.898, 7.823, 10.404], [9.757, 3.975, 6.155], [10.102, 7.533, 13.44], [4.71, 3.02, 7.038], [4.199, 0.468, 9.751], [1.751, 4.191, 9.377], [0.182, 9.459, 6.117], [2.316, 7.725, 5.819], [6.136, 0.165, 7.786], [9.752, 8.157, 5.78], [8.655, 4.036, 7.343], [6.038, 0.501, 6.226], [3.94, 9.532, 11.853], [9.465, 2.635, 5.35], [1.125, 4.061, 10.937], [4.958, 1.707, 6.1], [1.26, 6.576, 5.4], [10.224, 6.617, 5.965], [4.35, 9.402, 10.31], [4.574, 3.141, 13.51], [5.256, 1.739, 9.819], [2.058, 2.648, 14.344], [5.891, 5.716, 7.068], [1.317, 1.88, 8.368], [0.708, 3.971, 6.872], [6.836, 10.143, 9.163], [2.993, 3.612, 13.49], [0.189, 0.71, 8.527], [9.818, 6.382, 7.536], [9.61, 2.75, 16.708], [0.458, 9.828, 7.693], [9.933, 0.17, 5.401], [6.801, 1.101, 9.955], [9.016, 1.282, 6.117], [8.233, 6.326, 11.815], [6.062, 6.858, 5.894], [10.354, 0.148, 10.022], [9.345, 1.273, 7.738], [4.539, 5.926, 7.96], [0.019, 2.915, 11.051], [2.402, 7.455, 7.429], [8.021, 8.684, 15.168], [9.585, 5.311, 5.226], [3.157, 9.138, 13.212], [2.381, 3.868, 11.982], [4.741, 8.423, 7.481], [5.92, 9.108, 10.008], [8.084, 3.279, 16.774], [5.104, 2.772, 8.583], [9.299, 9.332, 10.362], [5.697, 9.625, 5.404], [1.774, 3.389, 7.937], [0.435, 5.53, 11.433], [5.662, 4.224, 6.468], [6.907, 4.123, 12.457], [3.788, 7.325, 8.236], [8.278, 9.442, 9.057], [4.411, 4.531, 23.437], [7.911, 9.784, 23.455], [6.16, 1.867, 22.34], [7.911, 0.752, 22.063], [2.707, 7.338, 20.248], [4.42, 2.008, 18.296], [6.162, 8.489, 23.824], [4.412, 3.278, 21.852], [7.914, 8.533, 21.87], [0.572, 10.305, 18.792], [7.813, 5.896, 14.312], [6.158, 5.678, 23.87], [6.157, 0.432, 23.876], [4.144, 7.546, 18.144], [2.749, 9.872, 19.951], [2.638, 6.049, 18.54], [4.419, 8.721, 19.774], [4.376, 6.721, 14.271], [6.181, 7.371, 20.064], [4.411, 0.751, 22.055], [7.764, 8.643, 19.825], [0.947, 3.542, 19.665], [4.41, 9.785, 23.452], [0.91, 0.752, 22.056], [0.91, 4.532, 23.443], [7.866, 3.591, 19.805], [4.413, 8.53, 21.869], [3.778, 8.822, 16.425], [7.909, 4.531, 23.441], [6.705, 10.447, 16.656], [2.661, 0.435, 23.873], [4.49, 10.012, 18.095], [2.666, 4.667, 20.049], [2.645, 7.316, 15.859], [2.662, 7.121, 22.35], [9.657, 3.239, 23.816], [6.199, 4.64, 19.696], [1.093, 7.47, 18.241], [4.41, 3.532, 19.674], [1.02, 8.669, 19.777], [9.664, 8.491, 23.826], [6.1, 0.812, 18.535], [1.078, 4.869, 18.073], [9.578, 1.273, 13.767], [7.911, 6.006, 22.057], [9.66, 1.87, 22.344], [7.655, 2.307, 18.134], [9.662, 7.122, 22.351], [2.662, 5.68, 23.87], [7.893, 4.758, 17.475], [9.643, 2.101, 20.079], [9.614, 7.712, 20.12], [2.644, 2.138, 20.197], [2.662, 3.239, 23.808], [0.906, 3.279, 21.858], [9.662, 0.434, 23.877], [2.661, 1.868, 22.339], [7.91, 3.279, 21.855], [4.221, 4.852, 18.039], [9.66, 5.679, 23.87], [0.912, 6.004, 22.056], [9.58, 4.655, 19.753], [0.911, 8.53, 21.869], [9.764, 1.226, 18.17], [0.911, 9.786, 23.451], [6.161, 7.122, 22.349], [6.16, 3.237, 23.81], [2.639, 0.789, 18.483], [6.195, 2.113, 20.223], [7.912, 7.84, 17.844], [4.412, 6.004, 22.052], [2.661, 8.492, 23.823], [9.799, 6.152, 18.037], [1.139, 2.16, 18.137], [8.122, 9.364, 16.845], [6.109, 9.916, 20.009], [6.826, 1.632, 12.865], [1.234, 6.507, 14.38], [9.977, 6.561, 15.888], [8.909, 7.241, 14.644], [4.31, 8.991, 14.432], [5.708, 6.404, 12.866], [2.438, 10.373, 16.599], [5.356, 7.053, 15.939], [8.629, 9.904, 11.672], [0.951, 0.933, 14.893], [7.185, 2.828, 15.561], [9.448, 0.023, 16.424], [8.981, 1.549, 11.728], [5.992, 6.12, 17.841], [7.695, 0.899, 14.712], [3.079, 5.112, 14.204], [8.259, 10.263, 18.704]]}, "structure_after_r2SCAN": {"cell_angstrom": [10.5, 10.5, 29.0], "elements": "Si O O O O O Si Si Si O O Si O O O O Si O Si O O Si Si O O O Si O O Si O O Si Si O Si O Si O O Si Si Si O O O O O Si O O O O O O O O O Si O O O Si O Si O Si O O O Si O Hf Hf Hf O O O O O O O O O O O O Hf Hf Hf O O Hf Hf Hf O Hf Hf O Hf Hf O O O O O Hf O O O Hf Hf O Hf O O O Hf O Hf O O O O O O O O Hf O O O O O O Hf Hf Hf O Hf O O O O Ho O Ge O O Ho O Ge O O O O O Ho O O Ho Ho Ho O O", "tags": "111000101110100101011000000101000111100011001001010100101011011010010101222211222112211111121122212121211122111121112212211112222212212122211122111111111111111111111", "positions_angstrom": [[9.568, 6.316, 10.902], [9.101, 5.31, 9.702], [3.587, 8.079, 9.68], [1.648, 9.165, 5.501], [3.771, 7.743, 5.123], [7.476, 1.032, 5.764], [5.811, 2.909, 12.518], [8.667, 5.42, 8.177], [7.096, 5.747, 12.776], [1.892, 10.192, 13.505], [5.082, 2.676, 11.094], [5.131, 8.196, 5.91], [2.672, 7.612, 13.073], [7.151, 5.95, 8.057], [3.136, 3.356, 7.066], [9.895, 7.839, 10.401], [9.757, 3.975, 6.155], [10.08, 7.538, 13.352], [4.71, 3.02, 7.038], [4.198, 0.477, 9.733], [1.734, 4.204, 9.368], [0.182, 9.459, 6.117], [2.316, 7.725, 5.819], [6.136, 0.165, 7.786], [9.752, 8.157, 5.78], [8.655, 4.036, 7.343], [6.038, 0.501, 6.226], [3.931, 9.552, 11.826], [9.465, 2.635, 5.35], [1.1, 4.07, 10.917], [4.958, 1.707, 6.1], [1.26, 6.576, 5.4], [10.224, 6.617, 5.965], [4.349, 9.411, 10.287], [4.538, 3.136, 13.495], [5.254, 1.745, 9.813], [2.012, 2.727, 14.33], [5.891, 5.716, 7.068], [1.317, 1.88, 8.368], [0.708, 3.971, 6.872], [6.838, 10.153, 9.161], [2.973, 3.647, 13.453], [0.189, 0.71, 8.527], [9.818, 6.382, 7.536], [9.573, 2.84, 16.625], [0.458, 9.828, 7.693], [9.933, 0.17, 5.401], [6.8, 1.114, 9.952], [9.016, 1.282, 6.117], [8.192, 6.352, 11.764], [6.062, 6.858, 5.894], [10.345, 0.157, 10.022], [9.345, 1.273, 7.738], [4.539, 5.926, 7.96], [-0.012, 2.932, 11.033], [2.402, 7.455, 7.429], [8.023, 8.746, 15.072], [9.585, 5.311, 5.226], [3.061, 9.201, 13.137], [2.366, 3.868, 11.945], [4.741, 8.423, 7.481], [5.922, 9.122, 10.012], [8.041, 3.352, 16.661], [5.104, 2.772, 8.583], [9.29, 9.343, 10.358], [5.697, 9.625, 5.404], [1.774, 3.389, 7.937], [0.418, 5.534, 11.441], [5.662, 4.224, 6.468], [6.83, 4.184, 12.441], [3.788, 7.325, 8.236], [8.277, 9.45, 9.049], [4.361, 4.605, 23.32], [7.861, 9.858, 23.338], [6.11, 1.941, 22.223], [7.861, 0.826, 21.946], [2.655, 7.402, 20.136], [4.37, 2.075, 18.183], [6.112, 8.563, 23.707], [4.362, 3.352, 21.735], [7.864, 8.607, 21.753], [0.512, 10.386, 18.718], [7.751, 5.961, 14.26], [6.108, 5.752, 23.753], [6.107, 0.506, 23.759], [4.089, 7.6, 18.04], [2.702, 9.931, 19.827], [2.586, 6.111, 18.424], [4.373, 8.786, 19.659], [4.32, 6.799, 14.18], [6.133, 7.434, 19.932], [4.361, 0.825, 21.938], [7.716, 8.711, 19.709], [0.89, 3.614, 19.549], [4.36, 9.859, 23.335], [0.86, 0.826, 21.939], [0.86, 4.606, 23.325], [7.813, 3.654, 19.684], [4.363, 8.604, 21.752], [3.661, 8.865, 16.347], [7.859, 4.605, 23.324], [6.671, 10.49, 16.55], [2.61, 0.509, 23.756], [4.437, 10.076, 17.978], [2.616, 4.728, 19.933], [2.55, 7.339, 15.781], [2.612, 7.195, 22.232], [9.607, 3.313, 23.698], [6.151, 4.711, 19.582], [1.041, 7.543, 18.128], [4.366, 3.598, 19.552], [0.967, 8.734, 19.662], [9.614, 8.565, 23.709], [6.049, 0.868, 18.41], [1.012, 4.946, 17.973], [9.551, 1.329, 13.699], [7.861, 6.08, 21.94], [9.61, 1.944, 22.227], [7.603, 2.373, 18.013], [9.612, 7.196, 22.233], [2.612, 5.754, 23.753], [7.83, 4.831, 17.358], [9.584, 2.174, 19.97], [9.566, 7.767, 20.006], [2.6, 2.202, 20.088], [2.612, 3.313, 23.691], [0.856, 3.353, 21.741], [9.612, 0.508, 23.76], [2.611, 1.942, 22.222], [7.86, 3.353, 21.738], [4.185, 4.927, 17.937], [9.61, 5.753, 23.753], [0.862, 6.078, 21.939], [9.519, 4.729, 19.636], [0.861, 8.604, 21.751], [9.716, 1.3, 18.062], [0.861, 9.86, 23.334], [6.111, 7.196, 22.232], [6.109, 3.311, 23.692], [2.586, 0.858, 18.377], [6.149, 2.178, 20.102], [7.873, 7.898, 17.736], [4.362, 6.078, 21.934], [2.611, 8.566, 23.705], [9.746, 6.224, 17.942], [1.093, 2.233, 18.036], [8.091, 9.42, 16.741], [6.058, 9.978, 19.89], [6.821, 1.678, 12.813], [1.189, 6.5, 14.298], [9.946, 6.599, 15.807], [8.882, 7.282, 14.558], [4.195, 9.045, 14.376], [5.661, 6.489, 12.792], [2.344, 10.43, 16.504], [5.291, 7.102, 15.848], [8.601, 9.93, 11.653], [0.906, 1.006, 14.806], [7.168, 2.857, 15.446], [9.413, 0.089, 16.338], [8.955, 1.563, 11.676], [5.944, 6.193, 17.746], [7.686, 0.941, 14.629], [3.069, 5.162, 14.122], [8.21, 10.335, 18.61]]}, "notes_on_the_results": {"known_limit": "Where our DFT code holds a lanthanide's 4f shell in the core, it uses pslibrary's PAW files with an added f projector. That projector was set by agreement with VASP, so a repeat in VASP isn't wholly independent. "}, "run_times": ["melt and quench of 2 cells with the learned potential PET-MAD, 64 runs (165 atoms): 2,125 to 6,753 s each on 4 vCPUs (AMD EPYC, Intel Xeon).", "r²SCAN relaxation in our DFT code, 128 runs (165 atoms): 125 to 867 s each on 16 vCPUs (AMD EPYC, Intel Xeon).", "HSE06 single point in our DFT code, 4 runs (165 atoms): 452 to 1,089 s each on 16 vCPUs (AMD EPYC, Intel Xeon)."]}